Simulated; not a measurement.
{"formula": "NaSi3BO8", "space_group": "P-1", "property": "refractive index and optical absorption", "method": {"name": "r²SCAN by independent particles, moved to HSE06's gap, without excitons, local fields, phonons or spin–orbit coupling", "program": "dft", "known_error": "In our tests on 54 crystals with direct gaps over 1.2 eV, it missed the refractive index measured below the gap by 3% on average, while Abbe numbers were about a quarter too high, and absorption near the edge was often only half the measured."}, "notes": ["The onsets share the error of HSE06's gap. In our tests on 19 crystals other than halides to which it gave over 6 eV, HSE06 missed the measured gap, mostly an edge of absorption, by 0.65 eV on average, and was usually too narrow.", "The remaining notes are on the crystal's structure and ground state.", "The gap in r²SCAN is typically 20 to 30% too narrow, by our tests."], "values": {"refractive_index_at_long_wavelengths": 1.55, "electronic_permittivity": 2.4, "refractive_index_at_589_nm": 1.56, "birefringence_at_long_wavelengths": 0.006, "birefringence_at_589_nm": 0.006, "abbe_number": 91, "onset_of_direct_absorption_at_1_per_μm_eV": 8.21, "onset_above_band_gap_eV": 1.04, "onset_of_direct_absorption_at_10_per_μm_eV": 9.2, "direct_absorption_at_589_nm_per_μm": 0, "efficiency_of_an_ideal_solar_cell_0.5_μm_thick_by_direct_absorption_percent": 0.0}, "measured": ["Measured: refractive index 1.565 (reedmergnerite, single crystal, at 589 nm, middle principal value).", "Measured: refractive index 1.554 (at 589 nm, least principal value, immersion on a universal stage in white light)."], "structure": {"cell": {"a": 6.818, "b": 7.194, "c": 7.441, "alpha": 115.37, "beta": 100.68, "gamma": 107.03}, "sites": [["Na", "2i", 0.1322, 0.2629, 0.2483], ["Si", "2i", 0.2096, 0.8161, 0.1964], ["Si", "2i", 0.3192, 0.8028, 0.6009], ["Si", "2i", 0.3541, 0.5471, 0.8192], ["B", "2i", 0.2216, 0.173, 0.8523], ["O", "2i", 0.0035, 0.143, 0.8722], ["O", "2i", 0.2035, 0.7085, 0.3491], ["O", "2i", 0.2119, 0.9427, 0.7492], ["O", "2i", 0.2349, 0.6506, 0.982], ["O", "2i", 0.2721, 0.2801, 0.7303], ["O", "2i", 0.2748, 0.571, 0.6101], ["O", "2i", 0.3827, 0.3103, 0.0735], ["O", "2i", 0.4181, 0.0619, 0.3256]], "relaxed_in": "r²SCAN", "starting_structure": "a measured one from the Crystallography Open Database"}, "ground_state": {"method": "r²SCAN", "program": "dft", "energy_above_hull_meV_per_atom": 0, "magnetic_order": "none"}, "notes_on_the_results": {"notes": ["Every transition is moved up by 1.18 eV, which makes the least direct gap 7.28 eV, as in HSE06. The band gap in HSE06 is 7.17 eV, and without phonons nothing is absorbed between the two.", "The transition across r²SCAN's least direct gap, at Γ, is forbidden or nearly so: its Kane energy 2|p|²/m is under 0.01 eV. The first transition at that point whose mean Kane energy is 1 eV or more lies 1.03 eV higher.", "Direct absorption that is under 1 per μm, but can still matter in a thick piece, begins at the least direct gap of 7.28 eV.", "Some polarisation reaches 1 per μm at 8.01 eV, and at 8.50 eV all of them do, a spread of 0.49 eV. The first polarisation lies at 43° from a and the last at 31° from a, 60° apart.", "Up to 14 eV, the mean ε₂, smoothed, has a peak of 2.8 at 11.6 eV."]}, "run_times": {"this_property": ["HSE06 single point with band energies (26 atoms, 3×3×3 k-mesh, bands at 7 k-points): 22 s on 16 vCPUs (AMD EPYC).", "r²SCAN single point with independent-particle optics, 2 runs (26 atoms, 4×4×4 k-mesh): 14 s (1 k-point for the optics, 49 empty bands) and 3.9 min (73 empty bands) on 16 vCPUs (AMD EPYC).", "Together these used 72 vCPU-minutes."]}}